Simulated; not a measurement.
{"formula": "Sc2VTe4", "space_group": "Cm", "property": "lattice thermal conductivity", "of": {"temperature_K": 600}, "method": {"name": "the phonons' Boltzmann equation with three-phonon, four-phonon and isotope scattering but none by spins, and wave-like tunnelling between branches, on forces from r²SCAN+rVV10", "program": "The DFT code, phono3py 4.13 and FourPhonon 1.3, with our own scripts for the force constants", "known_error": "In our test of r²SCAN near 300 K on 44 crystals that are bonded in three dimensions, it lay typically 13% above single crystals' measured values and 50% above polycrystals', and one in ten was off by a factor of 2. None of those was a metal or a magnet, or held hydrogen."}, "notes": ["The crystal is taken as perfectly ordered, and any mixing of its elements on one kind of site, as in a solid solution, would usually lower the conductivity, and greatly if their masses differ widely.", "The conductivity is a mean over directions, for the perfect lattice as it is at 0 K, whether or not that survives to this temperature.", "The strongest bonds set the cubic forces' share, which says little of a loosely held atom.", "The carriers' medians are weighted by the heat that each mode carries, and that of the free path needn't be the product of the other two. These medians follow whichever modes still carry the heat, so more scattering can raise them.", "Branches are counted from the lowest at each wavevector.", "The phonons' mesh has 1,530 wavevectors, and a listed mode's share of the heat is that of all its equivalent wavevectors together. The modes nearest Γ also stand for the longer waves that the mesh misses, so their shares, and those of the lowest frequencies, depend on the mesh.", "Tunnelling between branches is in the conductivity, and is left out of the shares of the heat and of the medians.", "An element's sites are numbered in the order in which the structure lists them.", "The heat capacity and the diffusivity too are the vibrations' alone.", "Wavevectors q are in the reciprocal axes of the conventional cell.", "The values leave out spin–orbit coupling.", "The remaining notes are on the crystal's structure and ground state.", "Without a U, the gap in r²SCAN+rVV10 of a compound with moments on an open d shell can be several times too narrow.", "With spin–orbit coupling a gap in r²SCAN+rVV10 is usually too narrow, so it needn't be nearer the real one than the gap without.", "r²SCAN+rVV10 can choose the wrong magnetic order, or give one to a crystal that really has none."], "caution": "Some of these results are doubtful; see the notes after them.", "values": {"conductivity_W_per_m_K": 2.1, "conductivity_by_axis_W_per_m_K": {"a": 1.8, "b": 2.7, "c": 1.7}, "principal_conductivities_W_per_m_K": [1.6, 2.0, 2.7], "isotopically_pure_conductivity_W_per_m_K": 2.1, "conductivity_in_100_nm_grains_W_per_m_K": 1.6, "conductivity_by_axis_within_one_100_nm_grain_W_per_m_K": {"a": 1.3, "b": 2.1, "c": 1.2}, "frequency_below_which_heat_is_carried_in_100_nm_grains_cm-1": {"50%": 50, "90%": 91}, "percent_of_heat_by_the_lowest_three_branches_in_100_nm_grains": 80, "lattice_thermal_diffusivity_mm2_per_s": 1.4, "isochoric_heat_capacity_MJ_per_m3_K": 1.49, "heat_carriers": {"median_free_path_nm": 22, "median_speed_km_per_s": 2.0, "median_lifetime_ps": 11, "percent_of_heat_capacity_that_carries_half_the_heat": 1.5}, "frequency_below_which_heat_is_carried_cm-1": {"50%": 44, "90%": 82}, "percent_of_heat_by_frequency_cm-1": {"0 to 20": 17, "20 to 40": 26, "40 to 60": 32, "60 to 80": 15, "80 to 100": 5, "100 to 120": 2, "over 120": 4}, "percent_of_heat_by_branch": {"1": 30, "2": 25, "3": 29, "4": 3, "5": 2, "6": 3, "7 to 21": 7}, "modes_that_carry_the_most_heat": [{"branch": 3, "at": "q = (0, 1/17, 0)", "equivalent_wavevectors": 2, "frequency_cm-1": 19, "speed_km_per_s": 3.9, "lifetime_ps": 69, "percent_of_heat": 2.6}, {"branch": 3, "at": "q = (1/5, 0, 0)", "equivalent_wavevectors": 2, "frequency_cm-1": 20, "speed_km_per_s": 3.9, "lifetime_ps": 66, "percent_of_heat": 2.5}, {"branch": 1, "at": "q = (1/5, 1/17, 0)", "equivalent_wavevectors": 4, "frequency_cm-1": 15, "speed_km_per_s": 2.1, "lifetime_ps": 75, "percent_of_heat": 1.5}, {"branch": 3, "at": "q = (0, 0, 1/9)", "equivalent_wavevectors": 2, "frequency_cm-1": 24, "speed_km_per_s": 4.0, "lifetime_ps": 32, "percent_of_heat": 1.4}, {"branch": 3, "at": "q = (1/5, 1/17, −1/9)", "equivalent_wavevectors": 4, "frequency_cm-1": 28, "speed_km_per_s": 3.6, "lifetime_ps": 22, "percent_of_heat": 1.3}, {"branch": 3, "at": "q = (0, 1/17, 1/9)", "equivalent_wavevectors": 4, "frequency_cm-1": 31, "speed_km_per_s": 3.9, "lifetime_ps": 16, "percent_of_heat": 1.1}, {"branch": 2, "at": "q = (1/5, 0, −1/9)", "equivalent_wavevectors": 2, "frequency_cm-1": 13, "speed_km_per_s": 2.4, "lifetime_ps": 69, "percent_of_heat": 1.1}, {"branch": 1, "at": "q = (0, 1/17, 0)", "equivalent_wavevectors": 2, "frequency_cm-1": 10, "speed_km_per_s": 2.1, "lifetime_ps": 86, "percent_of_heat": 1.0}], "heat_capacity_weighted_anharmonic_linewidth_percent_of_frequency": 2.9, "cubic_forces_at_classical_thermal_displacements_percent_of_harmonic": 26, "four_phonon_percent_of_heat_carrying_phonons_scattering": 9, "tunnelling_percent_of_conductivity": 6}, "structure": {"cell": {"a": 14.959, "b": 4.059, "c": 7.108, "beta": 117.18}, "sites": [["Sc", "2a", 0, 0, 0], ["Sc", "2a", 0.2602, 0, 0.2872], ["V", "2a", 0.5125, 0, 0.5727], ["Te", "2a", 0.139, 0, 0.8323], ["Te", "2a", 0.3717, 0, 0.7386], ["Te", "2a", 0.6246, 0, 0.3267], ["Te", "2a", 0.8949, 0, 0.2702]], "relaxed_in": "r²SCAN+rVV10", "starting_structure": "a calculated one, made by putting other elements into a structure from the Materials Project or the Crystallography Open Database and relaxing it with the learned potential PET-OMat"}, "ground_state": {"method": "r²SCAN+rVV10", "program": "dft", "energy_above_hull_meV_per_atom": 11, "magnetic_order": "antiferromagnetic"}, "notes_on_the_results": {"notes": ["The force constants were fitted to the forces in 100 randomly displaced supercells, without the long-range forces of Born charges, which couldn't be calculated.", "The direction of the lowest principal value lies 23° from c.", "The forces are those of the antiferromagnetic state that was calculated, at 0 K. Its spins then have less symmetry than the crystal, so the fit averages the force constants over their domains, and misses the harmonic forces by 1.1%. Heat that the spins carry is left out, and so is their scattering of phonons. That scattering would lower the lattice's part, above all where the spins are disordered. In our test at 300 K, MnF₂, MnO and MnTe, and NiO and Fe₂O₃ with a U, came out at 0.7 to 1.4 times their measured conductivities, but Cr₂O₃ at 3.4 times.", "The conductivity would be 10% higher without four-phonon scattering, and unchanged in the relaxation-time approximation.", "Our own correction for the longest sound waves, which phono3py's mesh samples poorly, gives 9% of the conductivity.", "The grains' walls are taken to scatter every phonon. The conductivity in grains includes 0.13 W/(m K) of tunnelling, which was calculated again with the walls' scattering added to the modes' widths. The values by axis within one grain include tunnelling.", "Tunnelling isn't calculated again for the mean values without four-phonon scattering and with one isotope of each element, but is held at 0.13 W/(m K).", "By the fitted force constants, the lowest optical mode at Γ is 69 cm⁻¹, moving the atoms mostly along b, with 81% of its kinetic energy on Te (45% on Te2 and 25% on Te1) and 13% on Sc (12% on Sc1); and the lowest mode of the waves that double the cell, at q = (1, 0, 1/2), is 39 cm⁻¹, with 78% of its kinetic energy on Te (23% on Te2 and 23% on Te1) and 14% on Sc. Under 40 cm⁻¹ the fit can be off by tens of cm⁻¹, and can hide a weak instability. A mode can be low because its atoms are heavy, so these shares needn't show which atom is held most loosely.", "A separate calculation of its harmonic spectrum, by frozen waves, found no imaginary mode at its own wavevectors."]}, "run_times": {"this_property": ["Drawing of randomly displaced supercells: 1 s on 4 vCPUs (Intel Xeon).", "r²SCAN+rVV10 single point, 104 runs (spin-polarised): from 18 s (70 atoms, 3 k-points) to 1.8 min (70 atoms, 12 k-points) on 16 vCPUs (AMD EPYC), summing to 77 min.", "PBEsol+U single point, 4 runs (14 atoms, spin-polarised): from 14 s (18 k-points, light settings) to 39 s (36 k-points) on 4 vCPUs (AMD EPYC), summing to 98 s.", "PBEsol+U single point, 2 runs (14 atoms, spin-polarised): 26 s (120 k-points) and 34 s (144 k-points) on 16 vCPUs (AMD EPYC).", "PBEsol+U search for the lowest filling of the orbitals, 2 runs (14 atoms, 8 k-points, spin-polarised, light settings): 9 to 16 s each on 4 vCPUs (AMD EPYC).", "PBEsol+U relaxation (14 atoms, 48 k-points, spin-polarised, 5 steps): 33 s on 16 vCPUs (AMD EPYC).", "PBEsol+U single point with band energies, 2 runs (14 atoms, 120 k-points, spin-polarised): 48 s (bands at 59 k-points) and 70 s (bands at 203 k-points) on 16 vCPUs (AMD EPYC).", "phono3py and FourPhonon, phonon Boltzmann transport with three-phonon scattering and randomly sampled four-phonon processes, after a fit of force constants to given forces (7 atoms, 1,530 three-phonon q-points): 5.8 min on 16 vCPUs (AMD EPYC).", "Together these used 23 vCPU-hours."]}}